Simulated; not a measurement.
{"formula": "MgSi16O32", "space_group": "P2/m", "property": "electric field gradients and quadrupole couplings", "method": {"name": "r²SCAN", "program": "dft", "known_error": "In our tests on 74 crystals, 83 quadrupole couplings of various elements lay typically 10% from the measured ones, and within 25% four times in five, though small ones can be far off."}, "notes": ["The gradients are for atoms at rest. Vzz is the tensor's principal value of largest size. A coupling is the size of eQVzz/h, for the isotope's tabulated quadrupole moment Q (Stone, IAEA, INDC(NDS)-0833, 2021). A site's number counts its element's sites in the structure's order.", "The remaining notes are on the crystal's structure and ground state.", "The gap in r²SCAN is typically 20 to 30% too narrow, by our tests."], "caution": "Some of these results are doubtful; see the notes after them.", "structure": {"cell": {"a": 9.867, "b": 8.345, "c": 10.042, "beta": 90.14}, "sites": [["Mg", "1a", 0, 0, 0], ["Si", "4o", 0.1383, 0.1877, 0.6545], ["Si", "4o", 0.1558, 0.3127, 0.3689], ["Si", "4o", 0.3451, 0.3128, 0.8671], ["Si", "4o", 0.3637, 0.1878, 0.1556], ["O", "2m", 0.1714, 0, 0.6365], ["O", "2m", 0.3323, 0, 0.1365], ["O", "2n", 0.1258, 0.5, 0.344], ["O", "2n", 0.3748, 0.5, 0.8424], ["O", "4o", 0.0233, 0.2104, 0.3274], ["O", "4o", 0.1899, 0.284, 0.5245], ["O", "4o", 0.2144, 0.2575, 0.7835], ["O", "4o", 0.2833, 0.2561, 0.282], ["O", "4o", 0.3166, 0.284, 0.0237], ["O", "4o", 0.4755, 0.2105, 0.8202]], "relaxed_in": "r²SCAN", "starting_structure": "a calculated one from the Materials Project"}, "values": {"sites": {"Mg": {"Vzz_1e21_V_per_m2": -0.023, "asymmetry": 0.34, "Vzz_axis": "at 12° to its shortest bond (to O)", "isotope": "25Mg", "quadrupole_coupling_size_MHz": 0.112, "highest_NQR_line_MHz": 0.033}, "Si1": {"Vzz_1e21_V_per_m2": 0.63, "asymmetry": 0.7}, "Si2": {"Vzz_1e21_V_per_m2": -0.6, "asymmetry": 0.94}, "Si3": {"Vzz_1e21_V_per_m2": 0.59, "asymmetry": 0.9}, "Si4": {"Vzz_1e21_V_per_m2": -0.59, "asymmetry": 0.99}, "O1": {"Vzz_1e21_V_per_m2": 9.55, "asymmetry": 0.07, "isotope": "17O", "quadrupole_coupling_size_MHz": 5.91, "highest_NQR_line_MHz": 1.77}, "O2": {"Vzz_1e21_V_per_m2": 9.53, "asymmetry": 0.07, "isotope": "17O", "quadrupole_coupling_size_MHz": 5.9, "highest_NQR_line_MHz": 1.77}, "O3": {"Vzz_1e21_V_per_m2": 9.43, "asymmetry": 0.12, "isotope": "17O", "quadrupole_coupling_size_MHz": 5.84, "highest_NQR_line_MHz": 1.75}, "O4": {"Vzz_1e21_V_per_m2": 9.39, "asymmetry": 0.13, "isotope": "17O", "quadrupole_coupling_size_MHz": 5.82, "highest_NQR_line_MHz": 1.74}, "O5": {"Vzz_1e21_V_per_m2": 9.25, "asymmetry": 0.15, "isotope": "17O", "quadrupole_coupling_size_MHz": 5.72, "highest_NQR_line_MHz": 1.71}, "O6": {"Vzz_1e21_V_per_m2": 9.05, "asymmetry": 0.19, "isotope": "17O", "quadrupole_coupling_size_MHz": 5.6, "highest_NQR_line_MHz": 1.67}, "O7": {"Vzz_1e21_V_per_m2": 9.69, "asymmetry": 0.1, "isotope": "17O", "quadrupole_coupling_size_MHz": 6.0, "highest_NQR_line_MHz": 1.8}, "O8": {"Vzz_1e21_V_per_m2": 9.83, "asymmetry": 0.08, "isotope": "17O", "quadrupole_coupling_size_MHz": 6.08, "highest_NQR_line_MHz": 1.82}, "O9": {"Vzz_1e21_V_per_m2": 9.2, "asymmetry": 0.16, "isotope": "17O", "quadrupole_coupling_size_MHz": 5.69, "highest_NQR_line_MHz": 1.7}, "O10": {"Vzz_1e21_V_per_m2": 9.07, "asymmetry": 0.19, "isotope": "17O", "quadrupole_coupling_size_MHz": 5.61, "highest_NQR_line_MHz": 1.67}}}, "ground_state": {"method": "r²SCAN", "program": "dft", "energy_above_hull_meV_per_atom": 87, "magnetic_order": "none"}, "notes_on_the_results": {"notes": ["Where the asymmetry is near 1, Vzz's sign and axis say little."]}, "run_times": {"this_property": ["r²SCAN single point with electric field gradients (49 atoms, 54 k-points): 18 s on 16 vCPUs (AMD EPYC)."]}}